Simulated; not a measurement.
{"formula": "Mn3OF5", "space_group": "C2/m", "property": "lattice thermal conductivity", "of": {"temperature_K": 300}, "method": {"name": "the phonons' Boltzmann equation with three-phonon, four-phonon and isotope scattering but none by spins, and wave-like tunnelling between branches, on forces from r²SCAN+U", "program": "The DFT code, phono3py 4.13 and FourPhonon 1.3, with our own scripts for the force constants", "known_error": "In our test of r²SCAN near 300 K on 44 crystals that are bonded in three dimensions, it lay typically 13% above single crystals' measured values and 50% above polycrystals', and one in ten was off by a factor of 2. None of those was a metal or a magnet, or held hydrogen."}, "notes": ["The crystal is taken as perfectly ordered, and any mixing of its elements on one kind of site, as in a solid solution, would usually lower the conductivity, and greatly if their masses differ widely.", "The conductivity is a mean over directions, for the perfect lattice as it is at 0 K, whether or not that survives to this temperature.", "The force constants were fitted to the forces in 40 randomly displaced supercells, with Born charges found by perturbation theory with PBEsol+U, on the crystal as relaxed in that, with a U of 3.9 eV on Mn.", "The forces are those of the antiferromagnetic state that was calculated, at 0 K. Heat that the spins carry is left out, and so is their scattering of phonons. That scattering would lower the lattice's part, above all where the spins are disordered. In our test at 300 K, MnF₂, MnO and MnTe, and NiO and Fe₂O₃ with a U, came out at 0.7 to 1.4 times their measured conductivities, but Cr₂O₃ at 3.4 times.", "The strongest bonds set the cubic forces' share, which says little of a loosely held atom.", "The carriers' medians are weighted by the heat that each mode carries, and that of the free path needn't be the product of the other two. These medians follow whichever modes still carry the heat, so more scattering can raise them.", "Branches are counted from the lowest at each wavevector.", "The phonons' mesh has 350 wavevectors, and a listed mode's share of the heat is that of all its equivalent wavevectors together. The modes nearest Γ also stand for the longer waves that the mesh misses, so their shares, and those of the lowest frequencies, depend on the mesh.", "Tunnelling between branches is in the conductivity, and is left out of the shares of the heat and of the medians.", "An element's sites are numbered in the order in which the structure lists them.", "The heat capacity and the diffusivity too are the vibrations' alone.", "Wavevectors q are in the reciprocal axes of the conventional cell.", "The remaining notes are on the crystal's structure and ground state.", "In our tests on five chlorides and bromides, the gap in r²SCAN with a U was up to 1.5 eV too narrow. We have tested no fluoride, whose gap may be several eV too narrow.", "r²SCAN+U can choose the wrong magnetic order, or give one to a crystal that really has none."], "values": {"conductivity_W_per_m_K": 4.9, "conductivity_by_axis_W_per_m_K": {"a": 5.3, "b": 4.5, "c": 4.4}, "principal_conductivities_W_per_m_K": [4.2, 4.5, 6.2], "isotopically_pure_conductivity_W_per_m_K": 4.9, "conductivity_in_100_nm_grains_W_per_m_K": 4.0, "conductivity_by_axis_within_one_100_nm_grain_W_per_m_K": {"a": 4.3, "b": 3.6, "c": 3.6}, "frequency_below_which_heat_is_carried_in_100_nm_grains_cm-1": {"50%": 82, "90%": 199}, "percent_of_heat_by_the_lowest_three_branches_in_100_nm_grains": 53, "lattice_thermal_diffusivity_mm2_per_s": 1.7, "isochoric_heat_capacity_MJ_per_m3_K": 2.84, "heat_carriers": {"median_free_path_nm": 16, "median_speed_km_per_s": 2.8, "median_lifetime_ps": 4.4, "percent_of_heat_capacity_that_carries_half_the_heat": 1.5}, "frequency_below_which_heat_is_carried_cm-1": {"50%": 69, "90%": 188}, "percent_of_heat_by_frequency_cm-1": {"0 to 25": 9, "25 to 50": 19, "50 to 75": 26, "75 to 100": 16, "100 to 125": 9, "125 to 150": 6, "150 to 175": 3, "175 to 200": 4, "200 to 225": 3, "over 225": 4}, "percent_of_heat_by_branch": {"1": 28, "2": 22, "3": 10, "4": 7, "5": 3, "6": 4, "7 to 54": 27}, "modes_that_carry_the_most_heat": [{"branch": 2, "at": "q = (0, 1/7, 0)", "equivalent_wavevectors": 2, "frequency_cm-1": 20, "speed_km_per_s": 2.9, "lifetime_ps": 72, "percent_of_heat": 2.1}, {"branch": 4, "at": "q = (0, 0, 1/5)", "equivalent_wavevectors": 2, "frequency_cm-1": 62, "speed_km_per_s": 6.1, "lifetime_ps": 11, "percent_of_heat": 2.1}, {"branch": 3, "at": "q = (1/5, 0, 0)", "equivalent_wavevectors": 2, "frequency_cm-1": 52, "speed_km_per_s": 6.7, "lifetime_ps": 10, "percent_of_heat": 2.0}, {"branch": 1, "at": "q = (1/5, 0, 0)", "equivalent_wavevectors": 2, "frequency_cm-1": 22, "speed_km_per_s": 2.9, "lifetime_ps": 56, "percent_of_heat": 2.0}, {"branch": 2, "at": "q = (1/5, 1/7, −1/5)", "equivalent_wavevectors": 4, "frequency_cm-1": 45, "speed_km_per_s": 5.3, "lifetime_ps": 8.0, "percent_of_heat": 1.8}, {"branch": 3, "at": "q = (1/5, 1/7, 0)", "equivalent_wavevectors": 4, "frequency_cm-1": 63, "speed_km_per_s": 5.9, "lifetime_ps": 7.0, "percent_of_heat": 1.7}, {"branch": 1, "at": "q = (1/5, 1/7, 0)", "equivalent_wavevectors": 4, "frequency_cm-1": 27, "speed_km_per_s": 3.1, "lifetime_ps": 23, "percent_of_heat": 1.6}, {"branch": 1, "at": "q = (0, 0, 1/5)", "equivalent_wavevectors": 2, "frequency_cm-1": 24, "speed_km_per_s": 2.7, "lifetime_ps": 42, "percent_of_heat": 1.5}], "heat_capacity_weighted_anharmonic_linewidth_percent_of_frequency": 2.9, "cubic_forces_at_classical_thermal_displacements_percent_of_harmonic": 21, "four_phonon_percent_of_heat_carrying_phonons_scattering": 10, "tunnelling_percent_of_conductivity": 14}, "structure": {"cell": {"a": 9.264, "b": 7.018, "c": 7.426, "beta": 111.41}, "sites": [["Mn", "2a", 0, 0, 0], ["Mn", "2c", 0, 0, 0.5], ["Mn", "4i", 0.3406, 0, 0.8225], ["Mn", "4i", 0.3518, 0, 0.3452], ["O", "4i", 0.4358, 0, 0.6188], ["F", "4g", 0, 0.2958, 0], ["F", "4i", 0.1273, 0, 0.3107], ["F", "4i", 0.2508, 0, 0.0551], ["F", "8j", 0.162, 0.1923, 0.6813]], "relaxed_in": "r²SCAN+U (U = 1.7 eV on Mn)", "starting_structure": "a calculated one from the Materials Project"}, "ground_state": {"method": "r²SCAN+U", "program": "dft", "energy_above_hull_meV_per_atom": 21, "magnetic_order": "antiferromagnetic"}, "notes_on_the_results": {"notes": ["The direction of the lowest principal value lies 20° from c.", "The conductivity would be 10% higher without four-phonon scattering, and unchanged in the relaxation-time approximation.", "Our own correction for the longest sound waves, which phono3py's mesh samples poorly, gives 10% of the conductivity.", "The grains' walls are taken to scatter every phonon. The conductivity in grains includes 0.67 W/(m K) of tunnelling, which was calculated again with the walls' scattering added to the modes' widths. The values by axis within one grain include tunnelling.", "Tunnelling isn't calculated again for the mean values without four-phonon scattering and with one isotope of each element, but is held at 0.67 W/(m K).", "By the fitted force constants, the lowest optical mode at Γ is 59 cm⁻¹, with 86% of its kinetic energy on F (50% on F4 and 21% on F2) and 12% on O; and the lowest mode of the waves that double the cell, at q = (0, 0, 1/2), is 50 cm⁻¹, moving the atoms mostly along b, with 60% of its kinetic energy on Mn (40% on Mn2 and 20% on Mn4) and 38% on F (20% on F4 and 13% on F2). A mode can be low because its atoms are heavy, so these shares needn't show which atom is held most loosely.", "A separate calculation of its harmonic spectrum, by frozen waves, found no imaginary mode at its own wavevectors."]}, "run_times": {"this_property": ["Drawing of randomly displaced supercells: 3 s on 4 vCPUs (Intel Xeon).", "r²SCAN+U single point, 34 runs (spin-polarised): from 70 s (108 atoms, 2×2×2 k-mesh) to 9.3 min (180 atoms, 9 k-points) on 16 vCPUs, summing to 1.8 h.", "r²SCAN+U single point, 8 runs (spin-polarised): from 2.3 min (108 atoms, 4 k-points) to 9.1 min (144 atoms, 4 k-points) on 4 vCPUs, summing to 29 min.", "r²SCAN+U single point, 2 runs (spin-polarised): 5 s (144 atoms, 4 k-points) and 5 s (108 atoms, 2×2×2 k-mesh) on one H100 GPU.", "PBEsol+U single point, 2 runs (36 atoms, 24 k-points, spin-polarised): 14 to 37 s each on 4 vCPUs (AMD EPYC).", "PBEsol+U single point (36 atoms, 100 k-points, spin-polarised): 26 s on 16 vCPUs (AMD EPYC).", "PBEsol+U search for the lowest filling of the orbitals (36 atoms, 6 k-points, spin-polarised, light settings): 17 s on 4 vCPUs (AMD EPYC).", "PBEsol+U relaxation (36 atoms, 24 k-points, spin-polarised, 5 steps): 18 s on 16 vCPUs (AMD EPYC).", "PBEsol+U single point with band energies, 3 runs (36 atoms, 100 k-points, spin-polarised): from 38 s (bands at 20 k-points) to 49 s (bands at 53 k-points) on 16 vCPUs (AMD EPYC), summing to 2.3 min.", "PBEsol+U DFPT permittivity and Born charges with their ground state (36 atoms, 60 k-points, further k-points of its own for the field's response, spin-polarised): 12 min on 16 vCPUs (Intel Xeon).", "phono3py and FourPhonon, phonon Boltzmann transport with three-phonon scattering and randomly sampled four-phonon processes, after a fit of force constants to given forces (18 atoms, 350 three-phonon q-points): 3.7 min on 16 vCPUs (AMD EPYC).", "Together these used 36 vCPU-hours and 10 s of an H100."]}}